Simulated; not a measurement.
{"formula": "C14H18O12S2Zn", "space_group": "P-1", "property": "dielectric response", "method": {"name": "r²SCAN perturbation theory for the field, and r²SCAN+rVV10 finite displacements for the vibrations, at 0 K", "program": "dft"}, "notes": ["Harmonic stretches of bonds to H lie several per cent above the real ones.", "Any group that turns in the real crystal, and would add to the static permittivity, is held here in one orientation.", "The indices and the reflectance, at normal incidence, hold well below the gap and above the vibrations, and the polarisability is by Clausius and Mossotti's relation. A single permittivity is a mean over directions, and the single index and the reflectance follow from the mean electronic permittivity. The principal indices are listed lowest first, and the birefringence is their spread.", "Tensors have x along a and y in the plane of a and b, and a Born tensor is that of the atom at its site's listed position, with a row for each direction of the field. An element's sites are numbered in the structure's order.", "The listed frequencies are harmonic, at Γ and transverse, with each degenerate set given once. Stability away from Γ wasn't calculated.", "The remaining notes are on the crystal's structure and ground state.", "The gap in r²SCAN+rVV10 is typically 20 to 30% too narrow, by our tests."], "structure": {"cell": {"a": 5.356, "b": 6.85, "c": 11.995, "alpha": 90.8, "beta": 95.89, "gamma": 101.68}, "sites": [["Zn", "1a", 0, 0, 0], ["H", "2i", 0.0357, 0.6597, 0.9028], ["H", "2i", 0.0954, 0.0227, 0.676], ["H", "2i", 0.0988, 0.6086, 0.4556], ["H", "2i", 0.1062, 0.7087, 0.2578], ["H", "2i", 0.1036, 0.133, 0.478], ["H", "2i", 0.1682, 0.2636, 0.18], ["H", "2i", 0.3015, 0.3962, 0.8868], ["H", "2i", 0.3098, 0.5836, 0.7393], ["H", "2i", 0.4776, 0.6091, 0.9079], ["C", "2i", 0.2705, 0.1048, 0.6466], ["C", "2i", 0.2751, 0.689, 0.4275], ["C", "2i", 0.2779, 0.7441, 0.3166], ["C", "2i", 0.2745, 0.1629, 0.5368], ["C", "2i", 0.4925, 0.3025, 0.3772], ["C", "2i", 0.4984, 0.7386, 0.5017], ["C", "2i", 0.4958, 0.1514, 0.7191], ["O", "2i", 0.1035, 0.2669, 0.1004], ["O", "2i", 0.2495, 0.8496, 0.0862], ["O", "2i", 0.2882, 0.6069, 0.6561], ["O", "2i", 0.2837, 0.1481, 0.9024], ["O", "2i", 0.2936, 0.2506, 0.314], ["O", "2i", 0.3125, 0.5397, 0.8717], ["S", "2i", 0.4889, 0.0512, 0.8567]], "relaxed_in": "r²SCAN+rVV10", "starting_structure": "a measured one from the Crystallography Open Database"}, "values": {"static_permittivity": 4.43, "electronic_permittivity": 2.93, "ionic_permittivity": 1.5, "refractive_index": 1.71, "principal_refractive_indices": [1.532, 1.722, 1.864], "birefringence": 0.333, "reflectance_below_the_gap": 0.069, "electronic_polarisability_Å3_per_formula_unit": 40.0, "static_permittivity_tensor": [[4.39, 0.37, -0.21], [0.37, 3.62, -0.41], [-0.21, -0.41, 5.27]], "electronic_permittivity_tensor": [[2.89, 0.2, 0.03], [0.2, 2.49, -0.26], [0.03, -0.26, 3.41]], "born_charges_e": [{"site": "Zn", "mean": 2.74, "tensor": [[2.98, 0.02, 0.05], [0.05, 2.05, -0.17], [0.06, -0.42, 3.19]]}, {"site": "H1", "mean": 0.61, "tensor": [[0.88, -0.19, 0.05], [-0.23, 0.53, -0.02], [-0.07, 0.05, 0.42]]}, {"site": "H2", "mean": 0.15, "tensor": [[0.16, -0.03, 0.07], [-0.01, 0.16, 0.04], [0.02, 0.05, 0.15]]}, {"site": "H3", "mean": 0.12, "tensor": [[0.14, -0.05, 0.06], [-0.03, 0.18, 0.05], [0.05, 0, 0.04]]}, {"site": "H4", "mean": 0.14, "tensor": [[0.1, -0.05, -0.1], [-0.03, 0.16, -0.05], [-0.06, 0, 0.17]]}, {"site": "H5", "mean": 0.13, "tensor": [[0.14, 0.03, -0.09], [0.01, 0.18, 0.01], [-0.02, 0.04, 0.06]]}, {"site": "H6", "mean": 0.73, "tensor": [[0.54, 0.01, 0.45], [0.02, 0.35, 0.01], [0.47, -0.11, 1.29]]}, {"site": "H7", "mean": 0.71, "tensor": [[0.34, -0.31, 0.02], [-0.1, 1.37, -0.13], [-0.03, 0.01, 0.41]]}, {"site": "H8", "mean": 0.8, "tensor": [[0.32, 0.05, -0.29], [0, 0.52, -0.45], [-0.08, -0.29, 1.57]]}, {"site": "H9", "mean": 0.5, "tensor": [[0.45, 0.1, -0.01], [0.1, 0.5, 0.01], [0, 0.05, 0.55]]}, {"site": "C1", "mean": -0.22, "tensor": [[-0.07, 0.14, -0.31], [0.04, -0.14, -0.06], [0.06, 0.13, -0.45]]}, {"site": "C2", "mean": -0.01, "tensor": [[-0.04, 0.14, -0.23], [0.03, -0.06, -0.18], [0.17, 0.02, 0.07]]}, {"site": "C3", "mean": -0.21, "tensor": [[-0.11, -0.06, 0.35], [0, -0.19, 0.22], [-0.04, 0.08, -0.33]]}, {"site": "C4", "mean": -0.02, "tensor": [[-0.07, -0.1, 0.25], [0.07, -0.06, 0.07], [-0.19, -0.22, 0.08]]}, {"site": "C5", "mean": 1.78, "tensor": [[1.78, 0.7, -0.04], [0.75, 1.19, -0.39], [0.07, -0.42, 2.39]]}, {"site": "C6", "mean": -0.35, "tensor": [[-0.03, -0.02, 0.05], [-0.03, -0.13, 0.24], [0.01, 0.27, -0.88]]}, {"site": "C7", "mean": -0.11, "tensor": [[-0.08, 0.07, 0.03], [0.09, -0.12, 0], [-0.03, 0.16, -0.12]]}, {"site": "O1", "mean": -1.27, "tensor": [[-1.26, 0.01, -0.29], [0.02, -1.04, -0.06], [-0.23, -0.18, -1.5]]}, {"site": "O2", "mean": -1.43, "tensor": [[-1.88, -0.41, -0.68], [0.15, -0.7, 0.21], [-1.07, -0.43, -1.71]]}, {"site": "O3", "mean": -1.23, "tensor": [[-1.22, -0.51, 0.56], [-0.56, -0.97, 0.55], [0.4, 0.46, -1.51]]}, {"site": "O4", "mean": -1.6, "tensor": [[-2.01, 0.65, 0.57], [0.11, -1.27, 0.2], [0.92, -0.27, -1.53]]}, {"site": "O5", "mean": -1.31, "tensor": [[-1.26, -0.26, -0.62], [-0.25, -0.84, -0.17], [-0.67, -0.04, -1.83]]}, {"site": "O6", "mean": -1.22, "tensor": [[-0.87, 0.17, 0.13], [0.08, -1.43, 0.23], [0.16, 0.04, -1.36]]}, {"site": "S", "mean": 1.92, "tensor": [[2.56, -0.09, 0.03], [-0.27, 0.8, -0.26], [0.13, 0.8, 2.4]]}], "infrared_active_frequencies_cm-1": [53, 54, 108, 115, 135, 136, 143, 169, 175, 178, 185, 194, 213, 231, 253, 286, 306, 314, 344, 407, 431, 442, 466, 478, 516, 541, 555, 598, 638, 667, 709, 710, 774, 785, 818, 825, 842, 874, 893, 941, 988, 1018, 1019, 1037, 1053, 1092, 1120, 1147, 1197, 1305, 1326, 1378, 1418, 1482, 1512, 1600, 1623, 1625, 1653, 1688, 2870, 3155, 3183, 3209, 3220, 3233, 3371, 3512, 3687], "permittivity_that_each_adds": [0.0, 0.01, 0.03, 0.02, 0.17, 0.01, 0.02, 0.07, 0.02, 0.01, 0.17, 0.06, 0.01, 0.09, 0.08, 0.06, 0.0, 0.03, 0.01, 0.02, 0.01, 0.0, 0.07, 0.0, 0.0, 0.03, 0.01, 0.03, 0.0, 0.04, 0.01, 0.03, 0.01, 0.05, 0.01, 0.01, 0.02, 0.01, 0.0, 0.05, 0.0, 0.04, 0.0, 0.0, 0.02, 0.0, 0.0, 0.0, 0.0, 0.01, 0.02, 0.0, 0.0, 0.0, 0.0, 0.0, 0.01, 0.0, 0.01, 0.01, 0.03, 0.0, 0.0, 0.01, 0.0, 0.0, 0.01, 0.01, 0.0], "other_optical_frequencies_cm-1": [59, 64, 87, 92, 109, 115, 126, 137, 149, 175, 184, 197, 208, 225, 232, 289, 308, 317, 336, 395, 421, 442, 470, 483, 528, 547, 562, 599, 639, 668, 706, 714, 773, 784, 815, 830, 867, 874, 888, 939, 986, 1006, 1017, 1040, 1052, 1096, 1125, 1153, 1198, 1303, 1325, 1378, 1420, 1477, 1522, 1604, 1625, 1637, 1662, 1692, 2893, 3155, 3183, 3212, 3223, 3236, 3384, 3513, 3680], "highest_polar_longitudinal_frequency_cm-1": 3691}, "ground_state": {"method": "r²SCAN+rVV10", "program": "dft", "energy_above_hull_meV_per_atom": 162, "magnetic_order": "none"}, "notes_on_the_results": {"notes": ["Of the 1.50 that the ions add to the mean permittivity, 0.17 comes from the vibration at 135 cm⁻¹ (kinetic energy 46% O and 42% Zn) and 0.17 from that at 185 cm⁻¹ (59% O and 27% Zn). The polar vibrations' mean frequency, weighted by what each adds and taken over inverse squares, is 233 cm⁻¹. That leaves out those under 135 cm⁻¹, which together add only 0.06.", "The lowest optical vibration's kinetic energy is 51% O, 23% C and 13% Zn, and the highest one's 94% H.", "The structure's symmetry forbids piezoelectricity.", "The remaining notes are on the crystal's structure and ground state.", "Its volume ends 5% smaller than in the measured structure from which it began. The calculation leaves out thermal and zero-point expansion."], "on_the_method": {"known_error": "In our tests against measurements, in r²SCAN, electronic permittivities of main-group and closed-shell compounds were typically 4% too high (65 crystals), and static ones under 20 were 4% off (85, mostly measured at room temperature), but no tested crystal was molecular or hydrogen-bonded."}}, "run_times": {"this_property": ["r²SCAN+rVV10 finite-difference Γ-point phonons with their ground state (47 atoms, 40 k-points): 9.9 min on 16 vCPUs (AMD EPYC).", "r²SCAN DFPT permittivity and Born charges with their ground state (47 atoms, 40 k-points, further k-points of its own for the field's response): 48 s on 16 vCPUs (Intel Xeon).", "Together these used 2.9 vCPU-hours."]}}